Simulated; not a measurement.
{"formula": "BaPdO2", "space_group": "Cmcm", "property": "orbital make-up of the electronic states", "method": {"name": "r²SCAN, with Löwdin's projections of the states", "program": "our DFT code", "known_error": "In our tests on 61 crystals, our DFT code and VASP agreed within 0.05 eV on a centre and 1 point on a share nine times in ten, but another choice of orbitals often changes a share by 10 to 60% of itself, and typically moves a centre by 0.1 eV, or by 0.3 for an early metal's d and 0.7 for a metal's p."}, "notes": ["Our DFT code projects the states on free atoms' orbitals, made orthogonal by Löwdin's method, and our own script averages over energy, so counts and shares are approximate.", "A shell's centre is the mean energy of the middle 80% of its filled states, over all its element's atoms, and its marks are the means around their 10% and 90% points. Its count includes its share of the bonds, so a formally empty shell has one too.", "What a shell has below the lowest energy that is counted, as in the 2s bands of N, O and F, is left out, so its count can be short.", "Energies are from the valence-band top, and states are counted down to −12 eV, or −17 for Ba 5p. A shell may have gaps between its marks, so its centre is a mean and needn't be a level. Weight in a distant band can pull a mark far out, and the centre too.", "The shares of the highest filled and the lowest empty state are means over any states that are degenerate with them. Those within 0.3 eV can differ, since a flatter band nearby can outweigh that state.", "The rest of the states lies in shells that aren't named, such as most elements' outer s, or in no orbital, as between the atoms. Most metals' empty p shells aren't projected on, so their neighbours' counts and shares take in part of that weight.", "The empty d shell of Ba is projected on for the shares, and not for the counts.", "The d shell of Ba is wide enough to take in part of the neighbours' states, so its weight in the filled states can be too high.", "These states are calculated without spin–orbit coupling, which would split Ba 5p.", "The remaining notes are on the crystal's structure and ground state.", "In our tests on compounds of Rh, Ir, Pd, Pt or Au with oxygen or a halogen, the gap in r²SCAN was typically 30 to 50% narrower than HSE06's, which may itself be too wide."], "caution": "The crystal's structure or ground state is in some doubt; see the notes after the results.", "values": {"filled_shells": {"Ba 5p": {"electrons_per_atom": 5.9, "centre_eV": -11.83, "lower_mark_eV": -12.1, "upper_mark_eV": -10.7}, "Pd 4d": {"electrons_per_atom": 8.6, "centre_eV": -2.33, "lower_mark_eV": -5.1, "upper_mark_eV": -0.5}, "O 2p": {"electrons_per_atom": 5.1, "centre_eV": -3.15, "lower_mark_eV": -5.3, "upper_mark_eV": -0.6}}, "shares_within_0.3_eV_of_the_valence_band_top_percent": {"O 2p": 48, "Pd 4d": 47, "Ba 5d": 3, "the rest": 2}, "shares_within_0.3_eV_of_the_conduction_band_bottom_percent": {"Pd 4d": 48, "O 2p": 34, "Ba 5d": 7, "the rest": 10}, "shares_of_the_highest_filled_state_percent": {"O 2p": 55, "Pd 4d": 42, "the rest": 2}, "shares_of_the_lowest_empty_state_percent": {"Pd 4d": 48, "O 2p": 30, "Ba 5d": 14, "the rest": 8}}, "structure": {"cell": {"a": 4.553, "b": 11.133, "c": 5.998}, "sites": [["Ba", "4c", 0, 0.1889, 0.25], ["Pd", "4c", 0, 0.4938, 0.25], ["O", "8f", 0, 0.376, 0.5103]], "relaxed_in": "r²SCAN", "starting_structure": "a calculated one, made by putting other elements into a structure from the Materials Project or the Crystallography Open Database and relaxing it with the learned potential PET-OMat"}, "ground_state": {"method": "r²SCAN", "program": "our DFT code", "energy_above_hull_meV_per_atom": 21, "magnetic_order": "none"}, "notes_on_the_results": {"notes": ["The highest energy at which Ba 5p holds most of the states is −11.57 eV, and the next band begins 5.75 eV above that.", "The remaining notes are on the crystal's structure and ground state.", "The crystal lies 21 meV per atom above another structure of this formula, one from our own calculations in space group Pnma."]}, "run_times": {"this_property": ["Our DFT code, r²SCAN single point with density of states, 2 runs (8 atoms, 180 k-points, 1,690-point k-mesh for the density of states): 13 to 14 s each on 16 vCPUs (AMD EPYC).", "Of these, the runs added for the analysis of the shells (methods run: r²SCAN) used 3.5 vCPU-minutes.", "Of these, the runs added for the analysis of the band edges (methods run: r²SCAN) used 3.7 vCPU-minutes.", "A calculation may also rest on runs that weren't added for it."]}}